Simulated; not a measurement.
{"step": "Si2Cl6* → 2 SiCl3*", "covered_by": "Cl*, 12 in the cell, or 7.8 a nm²", "face": "NbSi₂(10-12)", "about": "Part of a network of reactions for the thermal atomic layer deposition of NbSi2 on itself. The slab was cut from the crystal at rev-vdW-DF2's lattice (a = 4.810, c = 6.607 Å), and is 7.6 Å thick, with its lowest 52% of atoms held and Si outermost. In rev-vdW-DF2 it had the lowest surface energy, by only 1 to 3%, of 24 endings of 6 low-index faces that aren't polar, each in its smallest cell, at chemical potentials midway between those of the film's equilibria with its two neighbouring solids. In rev-vdW-DF2's tests of this slab with Cl, CO and an adatom, a finer k-mesh than the energies' moved an energy of adsorption by up to 0.006 eV (0.5%), a wider cell (where the site was the same) by 0.01 eV (1.0%), and more held layers by 0.03 eV (2.5%), where the percentages are of those energies' mean size.", "method": "Plane-wave PAW DFT in our DFT code. rev-vdW-DF2 made the structures and vibrations, from starts that learned potentials proposed, and r²SCAN+rVV10, optB88-vdW and RPBE are single points on those structures. optB88-vdW is close kin to rev-vdW-DF2, so their agreement shows little. RPBE has no dispersion, so it binds large fragments too weakly, to the slab and to each other. A star marks what is adsorbed. Energies are electronic, with no zero-point energy unless they say so. PET-MAD ran with D3 dispersion. The slab is Nb27Si60, with its lowest 45 atoms held, in a cell of 1.53 nm² by 30 Å, with a dipole correction. Its k-mesh is 2×2 shifted for structures and 3×3 shifted for energies, which are extrapolated from a Gaussian smearing of 0.2 eV. Each energy had a search for lower electronic states. rev-vdW-DF2's also tested for a magnet, and the other methods have spin only where it found one. In a bond or a structure the slab's atoms are marked (s) and the layer's (l), and z is from the slab's highest atom under the layer alone. Atoms count as bonded within 1.22 times the sum of their covalent radii plus 0.1 Å, and hollows of different stacking aren't told apart. Wavenumbers are with the slab held still, so by the reduced mass the stretch of a bond to one of its atoms is too low, by up to about half where that atom is much the lighter. The layer is held still too, so the stretch of a heavy atom's bond to one of its light atoms can be several times too low. The layer's copies are spectators, and whatever the equation names is added to them. Every structure has that same count, which stay whole on the slab but are arranged anew, and its energy is taken against the layer alone, as its own search arranged it, which needn't be the lowest way. What is added can squeeze the spectators into the rest of a small cell, which can cost more than on a wide face at this coverage. Only a metal atom that is added, bare or in a complex, may bond to spectators, and not if one of its ligands is their like. Any other bond to one counts as another species, and so as another step. Whether such a layer would form, or last at a process's temperature, isn't tested here. Each reactant and product is at its lowest found, in a cell of its own with the whole layer. But Si2Cl6* was sought by landing the free molecule, so a lower form may lie behind a barrier. A path may pass through such a form, and the values still count from the given one.", "the_layer_alone_in_rev-vdW-DF2": {"copies_by_their_bonds": {"Cl to 1 Nb and 1 Si": 6, "Cl to 1 Si": 5, "Cl to 1 Nb": 1}, "it_rebuilds_the_face": "It moves atoms of the slab by up to about 1.1 Å."}, "search": "The learned potential PET-MAD began 36 scans and 80 guesses with the bonds half made, tried tops in 80 further arrangements of the spectators, and refined the lowest. DFT tried 2 of its lowest paths, and a lower one may exist. Moves between sites, of the spectators too, are taken to be faster than the step.", "known_errors": ["Against 15 barriers of small molecules on Ru, Rh, Ir and NiAl, derived from measurements (three are those of functionals that match molecular beams, one of them RPBE), the mean absolute error was 0.41 eV (46% of the mean size) in rev-vdW-DF2, 0.50 (55%) in r²SCAN+rVV10, 0.35 (39%) in optB88-vdW and 0.16 (18%) in RPBE. On average rev-vdW-DF2 put the 7 from the gas 0.56 eV (77%) too low, the 5 splittings on the surface 0.29 eV (31%) too low and the 3 recombinations 0.28 eV (22%) too high. In rev-vdW-DF2, 29 differences between them of over 0.2 eV (0.87 on average) were 58% off, and 86% had the right sign. So rev-vdW-DF2 missed our pass mark (0.2 eV and 25%, with differences under 50% off and 85% right in sign). RPBE met it. Trends between faces are barely tested. No measured case had a halogen, a precursor or a large ligand, or was on Mo or a silicide.", "That check is of clean faces. Among spectators only two values were checked, water's binding among O on Ru and CO's barrier to burning among O on Rh (with 0.44 of a layer, against the measured 0.5), and the mean absolute error was 0.18 eV (20% of the mean size) in rev-vdW-DF2, 0.33 (37%) in r²SCAN+rVV10, 0.18 (21%) in optB88-vdW and 0.27 (30%) in RPBE. These are too few for a pass.", "A lower arrangement may exist. A fragment that is no step's reactant has seldom had such a start.", "Of 161 random states and tops on covered faces, a search twice as long from another seed found one lower by over 0.1 eV for 29 (18%), by 1.12 eV at most, and only a higher one for 25. It found one for 1 of the 2 that had none.", "In 14 random cases with no spin in the narrower cells, VASP's r²SCAN+rVV10 gave the saddles' heights over their two ends within 0.008 eV of this program's on average (1.0% of their mean size), and 0.04 eV at worst."], "outcome": "On the lowest proposed path DFT couldn't converge this step's saddle, so the barrier is only an estimate, which may be too high or too low. The top is no stationary point: DFT relaxed it with its reacting coordinates held where PET-MAD's path was highest, and with springs on any other bond within the adsorbate that was about to part. ", "in_rev-vdW-DF2": {"apart": {"Si2Cl6*": "it lies clear of the slab"}, "at_the_top": {"bonds_to_the_slab_Å": {"Cl3–Si(s)": [2.24], "Cl8–Si(s)": [2.21]}, "own_bonds_Å": {"Cl1–Si2": 2.12, "Si2–Cl3": 2.59, "Si2–Cl4": 2.11, "Si5–Cl6": 2.11, "Si5–Cl7": 2.12, "Si5–Cl8": 2.59}, "bader_charge_e": -1.22, "bader_charges_e": {"Cl1": -0.72, "Si2": 1.49, "Cl3": -0.67, "Cl4": -0.7, "Si5": 1.48, "Cl6": -0.7, "Cl7": -0.72, "Cl8": -0.68}, "work_function_eV": {"the_layer_alone": 5.55, "with_it": 5.91}, "wavenumbers_cm-1": "42i 11 20 24 31 51 52 58 68 75 85 98 120 134 151 174 182 185 192 222 430 438 455 459", "to_the_nearest_spectators_Å": ["Cl8–Cl(l) 3.19", "Cl8–Cl(l) 3.21", "Cl3–Cl(l) 3.35"], "structure_Å": "Cl1 0.00 0.00 3.94; Si2 -1.60 -1.32 4.36; Cl3 -2.43 -1.92 1.98; Cl4 -0.56 -3.13 4.69; Si5 -3.98 1.01 3.99; Cl6 -4.68 2.84 4.78; Cl7 -5.71 -0.20 4.19; Cl8 -4.40 1.76 1.55; Si(s) -2.43 -1.71 -0.25; Si(s) -3.91 1.48 -0.60; Cl(l) -1.42 0.88 0.82; Cl(l) -7.35 1.44 0.32; Cl(l) -4.58 -4.37 1.23"}}, "notes": ["The clean face's top is no saddle.", "In RPBE the reactant lies above the free molecule at this structure, so barriers and rates from that state mean little there."], "notes_on_the_results": {"doubts": ["Si2Cl6*, with the layer, moves an atom of the slab by about 1.35 Å, so it doesn't simply lie on the face as that was cut.", "The top, with the layer, moves an atom of the slab by about 1.37 Å, so it doesn't simply lie on the face as that was cut."]}, "run_times": ["a search for a fragment's layers with the learned potential PET-MAD (107 atoms): 3,596 s on 16 vCPUs (AMD EPYC).", "anneals by molecular dynamics, and relaxations with a learned potential, and not DFT (99 atoms): 92 s on one shared H100.", "relaxations with a learned potential, and not DFT (99 atoms): 1 s on one shared H100.", "rev-vdW-DF2 relaxation of a slab in our DFT code, 5 runs (99 atoms): 76 to 120 s each on 16 vCPUs (AMD EPYC, Intel Xeon).", "rev-vdW-DF2 single point on a slab in our DFT code, with a search for lower electronic states, 4 runs (99 to 107 atoms): 26 to 543 s each on 16 vCPUs (AMD EPYC, Intel Xeon).", "a search for a fragment's poses with the learned potential PET-MAD (95 atoms): 624 s on 16 vCPUs (AMD EPYC).", "a search for a step's saddles with the learned potential PET-MAD, 2 runs (95 to 107 atoms): 4,650 to 5,091 s each on 16 vCPUs (AMD EPYC).", "a search for a fragment's poses among spectators with the learned potential PET-MAD (107 atoms): 691 s on 16 vCPUs (AMD EPYC).", "rev-vdW-DF2 search for a saddle and its ends in our DFT code, with the learned potential PET-MAD choosing the steps (107 atoms): 1,796 s on 16 vCPUs (Intel Xeon).", "r²SCAN+rVV10 single point on a slab in our DFT code, with a search for lower electronic states, 2 runs (99 to 107 atoms): 144 to 304 s each on 16 vCPUs (AMD EPYC, Intel Xeon).", "optB88-vdW single point on a slab in our DFT code, with a search for lower electronic states, 2 runs (99 to 107 atoms): 56 to 111 s each on 16 vCPUs (AMD EPYC, Intel Xeon).", "RPBE single point on a slab in our DFT code, with a search for lower electronic states, 2 runs (99 to 107 atoms): 110 to 125 s each on 16 vCPUs (Intel Xeon).", "rev-vdW-DF2 force constants of an adsorbate by finite differences in our DFT code, 2 runs (107 atoms): 737 to 1,093 s each on 16 vCPUs (Intel Xeon)."]}